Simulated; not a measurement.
{"formula": "TiFeAs", "space_group": "P-62m", "property": "electric field gradients and quadrupole couplings", "method": {"name": "r²SCAN", "program": "dft", "known_error": "In our tests on 74 crystals, none a known magnet or with a U, 83 quadrupole couplings lay typically 10% from the measured ones, but small ones can be far off, and in four salts with nearly degenerate d orbitals Fe's Mössbauer splittings were mostly 1.6 to 3 times too large."}, "notes": ["The gradients are for atoms at rest. Vzz is the tensor's principal value of largest size. A coupling is the size of eQVzz/h, for the isotope's tabulated quadrupole moment Q (Stone, IAEA, INDC(NDS)-0833, 2021). A site's number counts its element's sites in the structure's order.", "The remaining notes are on the crystal's structure and ground state.", "r²SCAN puts the magnetic metals Cr, Fe and Co too low in energy beside many of their compounds, so one that has been made can seem unstable, most of all where that element is among its competing phases.", "r²SCAN can give a metal moments that are too large, or that the real one lacks, and can choose the wrong order."], "caution": "Some of these results are doubtful; see the notes after them.", "values": {"sites": {"Ti": {"Vzz_1e21_V_per_m2": 1.73, "asymmetry": 0.97, "isotope": "49Ti", "quadrupole_coupling_size_MHz": 10.3, "highest_NQR_line_MHz": 1.98}, "Fe": {"Vzz_1e21_V_per_m2": -1.45, "asymmetry": 0.22}, "As1": {"Vzz_1e21_V_per_m2": -0.26, "asymmetry": 0.34, "Vzz_axis": "at right angles to c (towards a neighbouring Ti)", "isotope": "75As", "quadrupole_coupling_size_MHz": 1.98, "highest_NQR_line_MHz": 1.01}, "As2": {"Vzz_1e21_V_per_m2": -3.51, "asymmetry": 0.31, "Vzz_axis": "along c", "isotope": "75As", "quadrupole_coupling_size_MHz": 26.4, "highest_NQR_line_MHz": 13.4}}}, "structure": {"cell": {"a": 6.434, "c": 3.493}, "sites": [["Ti", "3f", 0.4066, 0, 0], ["Fe", "3g", 0.7438, 0, 0.5], ["As", "1a", 0, 0, 0], ["As", "2d", "1/3", "2/3", 0.5]], "relaxed_in": "r²SCAN", "starting_structure": "a calculated one from the Materials Project"}, "ground_state": {"method": "r²SCAN", "program": "dft", "energy_above_hull_meV_per_atom": 28, "magnetic_order": "antiferromagnetic"}, "notes_on_the_results": {"notes": ["By Löwdin's projections, As1's p orbital along the axis of Vzz holds 1.35 electrons, and the two across it 1.34 each on average; As2's p orbital along the axis of Vzz holds 1.34 electrons, and the two across it 1.33 each on average. These counts move charge from anions to cations, so they compare only between sites with like neighbours, and to about 0.03 electron. In our tests an imbalance of under 0.2 electron followed the gradient poorly.", "At Ti and Fe, a coarser mesh of k-points may change the gradient by up to a quarter, or by 0.04 × 10²¹ V/m² where it is small.", "The gradients are those of the magnetic state, whose order, uneven filling of the orbitals or slight distortion can give a site a gradient or an asymmetry that the structure's symmetry forbids. Where it makes a site's atoms differ, the largest is given. Vzz runs from +1.52 to +1.73 at Ti and from −1.45 to +1.40 at Fe. An NQR line leaves out the hyperfine field of that order, which would split it.", "Where the asymmetry is near 1, Vzz's sign and axis say little.", "The remaining notes are on the crystal's structure and ground state.", "A non-collinear magnetic order, of which none was calculated, is likely to be lower.", "In its magnetic order, a distortion shifts atoms by up to 0.02 Å, which is averaged out in the structure that is given."]}, "run_times": {"this_property": ["r²SCAN single point with electric field gradients, 2 runs (18 atoms, spin-polarised): 61 s (360 k-points) and 1.9 min (728 k-points) on 16 vCPUs (AMD EPYC).", "r²SCAN single point (18 atoms, 360 k-points, spin-polarised): 91 s on 16 vCPUs (AMD EPYC).", "Together these used 71 vCPU-minutes."]}}